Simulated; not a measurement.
{"formula": "LaAlO3", "space_group": "R-3c", "property": "a dopant's or impurity's charge states, levels and formation energy", "of": {"defect": "interstitial Au"}, "series": ["Guests between the atoms in LaAlO3 (R-3c)", "Au between the atoms in different crystals"], "results": {"r²SCAN": {"method": {"name": "r²SCAN supercell at one k-point, searched from several starting structures in PBEsol, corrected for its size, and set against HSE06's band edges, with the energies of the states that are stable or nearly so from a larger supercell of 200 atoms", "program": "VASP 6.6.1 for the supercells and the alignment of the band edges, and our DFT code for the host's permittivities, gap in HSE06 and competing phases, with our own scripts for the search, the relaxations and the size correction", "known_error": "As it's run here, against 10 measured levels of interstitials (all in Si or Ge), this method was 0.08 eV off on average, or 7% of the gap (18% at worst), where guessing mid-gap is 27% off. Any that it didn't find in the gap (2) count as at its edge. That passed our mark. As it's run here, against 33 measured levels of 4d and 5d metals on a site (21 in Si or Ge), this method was 0.18 eV off on average, or 14% of the gap (35% at worst), and mostly too high, where guessing mid-gap is 26% off. Any that it didn't find in the gap (5) count as at its edge. That passed our mark. The tests of the method as it's run here weren't blind: the calculation, and our rules for which values count, were refined after results on those cases had been seen, though nothing was fitted to them. Formation energies were checked only for 8 interstitial 3d metals in Si, and were 0.43 eV (16%) from measured ones on average, and mostly too low.", "formation_energies": "They are VASP's, all lowered by 0.04 eV, which is our DFT code's difference from it on single points at a charge of +1, each with its own elements. That is because VASP's PAW files here are lighter."}, "values": {"host_band_gap_in_HSE06_eV": 5.32, "stable_charges": [3, 2, 1, -1], "further_charges_may_be_stable": true, "transition_levels": [{"charges": "+3/+2", "above_valence_band_eV": 1.99, "below_conduction_band_eV": 3.33}, {"charges": "+2/+1", "above_valence_band_eV": 2.19, "below_conduction_band_eV": 3.13}, {"charges": "+1/-1", "above_valence_band_eV": 3.82, "below_conduction_band_eV": 1.5}], "formation_energy_with_fermi_level_at_valence_band_top_eV": {"+3": 2.57, "+2": 4.56, "+1": 6.75, "0": 11.05, "-1": 14.39}, "formation_energy_with_fermi_level_in_mid_gap_eV": 9.41, "growth_for_these_energies": {"favours_the_defect": "most", "chemical_potentials_from_elements_at_0_K_eV": {"Au": 0.0}, "in_equilibrium_with": ["elemental Au"]}, "unpaired_electrons": {"+3": 0, "+2": 1, "+1": 0, "-1": 0}, "capture_of_a_carrier": {"charge_before": 2, "captures": "electron", "zero_phonon_line_eV": 3.13, "relaxation_energy_eV": 1.4, "mean_phonon_energy_meV": 69, "huang_rhys_factor": 20.4, "classical_barrier_to_nonradiative_capture_eV": 0.53, "emission_peak_if_radiative_eV": 1.73, "emission_width_at_300_K_eV": 0.78}}, "bader_charges": {"method": "Bader's partition of r²SCAN's density in our DFT code, on VASP's structures and spins, in units of e. They are usually much smaller than formal charges.", "by_the_cell's_charge": {"+3": {"guest": 1.04, "nearest_neighbours": [{"element": "O", "count": 4, "mean_charge": -1.31, "in_the_perfect_crystal": -1.58}]}, "+2": {"guest": 0.71, "nearest_neighbours": [{"element": "O", "count": 4, "mean_charge": -1.39, "in_the_perfect_crystal": -1.58}]}, "+1": {"guest": 0.36, "nearest_neighbours": [{"element": "O", "count": 4, "mean_charge": -1.45, "in_the_perfect_crystal": -1.58}]}, "−1": {"guest": -0.76, "nearest_neighbours": [{"element": "La", "count": 4, "mean_charge": 2.07, "in_the_perfect_crystal": 2.15}, {"element": "Al", "count": 2, "mean_charge": 2.57, "in_the_perfect_crystal": 2.6}, {"element": "O", "count": 5, "mean_charge": -1.52, "in_the_perfect_crystal": -1.58}]}}}, "second_code": {"method": "Our DFT code repeated the stable states in r²SCAN as single points on VASP's structures and spins, with its own PAW files and its own energies of the elements. It then searched each for a lower electronic state, with the spin free and the atoms held. The structures, the band edges, any change in a larger supercell and any hydrogen-like estimate are taken from the first calculation, so those aren't checked.", "levels_above_valence_band": {"(+3/+2)": {"VASP_eV": 1.99, "dft_eV": 2.06, "difference_as_percent_of_the_gap": 1.2}, "(+2/+1)": {"VASP_eV": 2.19, "dft_eV": 2.21, "difference_as_percent_of_the_gap": 0.5}, "(+1/−1)": {"VASP_eV": 3.82, "dft_eV": 3.84, "difference_as_percent_of_the_gap": 0.4}}, "formation_energy_from_the_elements_in_mid_gap": {"VASP_eV": 9.46, "dft_eV": 9.41, "difference_as_percent": -0.5}, "search_by_charge": {"+3": "It found no state more than 0.05 eV lower.", "+2": "It found no state more than 0.05 eV lower.", "+1": "It found no state more than 0.05 eV lower.", "−1": "It found no state more than 0.05 eV lower."}}, "g0w0": {"method": "Our DFT code ran G₀W₀ from r²SCAN, without spin–orbit coupling, on the host's own cell, with a k-mesh of 3×3×3, and on the defect's closed shells, with the supercell's 80 sites and one k-point. A closed shell's quasiparticle gives the level with the atoms held, and our own code corrects that for the cell's size, taking its charge as a point. VASP's energy of the relaxation that follows is added where an electron leaves, and subtracted where one arrives. A level that takes several electrons at once is the mean of its steps. These levels weren't converged in the cell's size or checked against measurements, and a d or f level can depend strongly on the functional from which G₀W₀ starts.", "host's_gap_eV": 5.89, "levels": {"(+3/+2)": {"r²SCAN's_level_as_percent_of_HSE06's_gap": 37, "G₀W₀'s_level_above_its_valence_band_eV": 1.92, "as_percent_of_its_gap": 33, "steps": [{"from_charge": 3, "to_charge": 2, "G₀W₀'s_level_with_the_atoms_held_eV": 3.21, "r²SCAN's_relaxation_energy_eV": 1.27, "change_in_a_larger_supercell_eV": -0.03}]}, "(+2/+1)": {"r²SCAN's_level_as_percent_of_HSE06's_gap": 41, "G₀W₀'s_level_above_its_valence_band_eV": 2.14, "as_percent_of_its_gap": 36, "steps": [{"from_charge": 1, "to_charge": 2, "G₀W₀'s_level_with_the_atoms_held_eV": 1.07, "r²SCAN's_relaxation_energy_eV": 1.2, "change_in_a_larger_supercell_eV": -0.13}]}, "(+1/−1)": {"r²SCAN's_level_as_percent_of_HSE06's_gap": 72, "G₀W₀'s_level_above_its_valence_band_eV": 4.05, "as_percent_of_its_gap": 69, "steps": [{"from_charge": 1, "to_charge": 0, "G₀W₀'s_level_with_the_atoms_held_eV": 5.75, "r²SCAN's_relaxation_energy_eV": 0.85, "change_in_a_larger_supercell_eV": -0.19}, {"from_charge": -1, "to_charge": 0, "G₀W₀'s_level_with_the_atoms_held_eV": 2.08, "r²SCAN's_relaxation_energy_eV": 1.5, "change_in_a_larger_supercell_eV": -0.16}]}}}}, "HSE06": {"method": {"name": "HSE06 supercell at one k-point, with the atoms relaxed from where r²SCAN left them after a search in PBEsol, and corrected for its size, with r²SCAN's changes of energy in a larger supercell of 200 atoms", "program": "Our DFT code, after the semilocal runs in VASP 6.6.1, with our own scripts for the search, the relaxations and the size correction", "known_error": "As it's run here, against 9 measured levels of interstitials (all in Si or Ge), this method was 0.13 eV off on average, or 12% of the gap (28% at worst), where guessing mid-gap is 26% off. Any that it didn't find in the gap (2) count as at its edge. That missed our pass mark, since it lacked over a fifth of the levels. It gave no value for 1 more. As it's run here, against 33 measured levels of 4d and 5d metals on a site (21 in Si or Ge), this method was 0.12 eV off on average, or 10% of the gap (32% at worst), and mostly too high, where guessing mid-gap is 26% off. Any that it didn't find in the gap (6) count as at its edge. That passed our mark. The tests of the method as it's run here weren't blind: the calculation, and our rules for which values count, were refined after results on those cases had been seen, though nothing was fitted to them."}, "values": {"host_band_gap_eV": 5.48, "stable_charges": [3, 2, 1, -1], "further_charges_may_be_stable": true, "transition_levels": [{"charges": "+3/+2", "above_valence_band_eV": 1.97, "below_conduction_band_eV": 3.51}, {"charges": "+2/+1", "above_valence_band_eV": 2.09, "below_conduction_band_eV": 3.39}, {"charges": "+1/-1", "above_valence_band_eV": 3.92, "below_conduction_band_eV": 1.56}], "capture_of_a_carrier": {"charge_before": 2, "captures": "electron", "zero_phonon_line_eV": 3.39, "relaxation_energy_eV": 1.48, "mean_phonon_energy_meV": 71, "huang_rhys_factor": 20.7, "classical_barrier_to_nonradiative_capture_eV": 0.62, "emission_peak_if_radiative_eV": 1.91, "emission_width_at_300_K_eV": 0.81}}}, "DD-RSH-CAM": {"method": {"name": "DD-RSH-CAM supercell at one k-point, with the atoms relaxed from where r²SCAN left them after a search in PBEsol, and corrected for its size, with r²SCAN's changes of energy in a larger supercell of 200 atoms", "program": "Our DFT code, after the semilocal runs in VASP 6.6.1, with our own scripts for the search, the relaxations and the size correction", "known_error": "As it's run here, against 9 measured levels of interstitials (all in Si or Ge), this method was 0.23 eV off on average, or 20% of the gap (54% at worst), and mostly too high, where guessing mid-gap is 26% off. Any that it didn't find in the gap (2) count as at its edge. That missed our pass mark, since it lacked over a fifth of the levels. It gave no value for 1 more. As it's run here, against 31 measured levels of 4d and 5d metals on a site (21 in Si or Ge), this method was 0.17 eV off on average, or 13% of the gap (32% at worst), and mostly too high, where guessing mid-gap is 25% off. Any that it didn't find in the gap (6) count as at its edge. That passed our mark. It gave no value for 2 more. The tests of the method as it's run here weren't blind: the calculation, and our rules for which values count, were refined after results on those cases had been seen, though nothing was fitted to them."}, "values": {"host_band_gap_eV": 6.42, "stable_charges": [3, 2, 1, -1], "further_charges_may_be_stable": true, "transition_levels": [{"charges": "+3/+2", "above_valence_band_eV": 2.56, "below_conduction_band_eV": 3.86}, {"charges": "+2/+1", "above_valence_band_eV": 2.81, "below_conduction_band_eV": 3.61}, {"charges": "+1/-1", "above_valence_band_eV": 4.68, "below_conduction_band_eV": 1.74}], "capture_of_a_carrier": {"charge_before": 2, "captures": "electron", "zero_phonon_line_eV": 3.61, "relaxation_energy_eV": 1.53, "mean_phonon_energy_meV": 75, "huang_rhys_factor": 20.6, "classical_barrier_to_nonradiative_capture_eV": 0.7, "emission_peak_if_radiative_eV": 2.07, "emission_width_at_300_K_eV": 0.84}}}}, "agreement": "The functionals r²SCAN, HSE06 and DD-RSH-CAM agree that this defect can turn positive (a donor level) or negative (an acceptor level), and that it is stable at a charge of +3, +2, +1 and −1. A level counts here however deep it is, and needn't dope the crystal. Further charges may be stable in each. Of the levels that can be compared, (+2/+1) differs most: r²SCAN, HSE06 and DD-RSH-CAM put it 41%, 38% and 44% of the way up their gaps, and differ by 6% of the gap. These results aren't independent: the hybrids start from r²SCAN's structures and spins, or from each other's, and try no other charge, and r²SCAN takes HSE06's band edges.", "formation_energy_from_the_elements_in_mid_gap": {"about": "The guest comes from its element at 0 K, and any atom that it replaces returns to its own, so no compound limits their chemical potentials. The Fermi level is in the middle of HSE06's gap, and each method has its own lowest charge there. The elements have r²SCAN's structures and magnetic orders in each method, but for weak moments and moves worth under 0.05 eV, and any change that r²SCAN found in a larger supercell is added in each. Unless it's noted otherwise, the r²SCAN and rev-vdW-DF2 values are VASP's, shifted by our DFT code's difference from it on single points in r²SCAN. The HSE06 value comes from the same code and supercells as its levels, with no dispersion forces. The rev-vdW-DF2 value comes from single points in VASP on r²SCAN's structures and spins, at each charge within 0.5 eV of the lowest in r²SCAN. HSE06's and rev-vdW-DF2's formation energies haven't been checked against measurements.", "r²SCAN": {"program": "VASP, shifted towards our DFT code", "charge": 1, "energy_eV": 9.41}, "HSE06": {"program": "our DFT code", "charge": 1, "energy_eV": 9.35, "by_charge_with_fermi_level_at_valence_band_top_eV": {"+3": 2.54, "+2": 4.51, "+1": 6.61, "−1": 14.45}}, "rev-vdW-DF2": {"program": "VASP, shifted towards our DFT code", "charge": 1, "energy_eV": 9.27}, "agreement": {"on_the_sign": "they agree", "spread_eV": 0.14, "spread_as_percent_of_the_mean_size": 1}}, "explaining_quantities": {"about": "These are for the first supercell, and the charges that came out stable, except those whose energy is only an estimate. Each functional relaxes from the last one's structure, and stops once it's predicted to gain under 8 meV more (16 in r²SCAN, after its first step), so distances may be a few hundredths of an Å off its own minimum, or still the last one's. One k-point can split bonds that should be equal, by as much as 6% for a soft centre in a narrow gap, and so a splitting of that size doesn't show a real distortion. A guest's move off its site may be false too. Orbitals are Kohn–Sham ones at the supercell's one k-point, which misses the band edges, and count from that functional's own valence-band top with no correction for the cell's charge, so they aren't transition levels. The nearest atoms needn't all be bonded.", "host_band_edges_on_r²SCAN's_structure_with_the_mean_potentials_aligned": {"r²SCAN": {"valence_band_top_eV": 0.0, "conduction_band_bottom_eV": 4.39}, "HSE06": {"valence_band_top_eV": -0.78, "conduction_band_bottom_eV": 4.54}}, "host_static_permittivity_in_r²SCAN_principal_values": [26.1, 26.1, 29.2], "r²SCAN": {"moments_and_shares": "within VASP's atomic spheres", "by_charge": {"+3": {"nearest_atoms_Å": {"O": [1.97, 1.97, 1.97, 1.97]}, "largest_move_of_a_host_atom_Å": 0.71, "the_cell's_moment_μB": 0, "highest_filled_orbital": {"eV": -0.2, "percent_on_the_guest": 0}, "lowest_empty_orbital": {"eV": 1.96, "percent_on_the_guest": 44}}, "+2": {"nearest_atoms_Å": {"O": [2.06, 2.06, 2.1, 2.1], "La": [2.56]}, "largest_move_of_a_host_atom_Å": 0.68, "the_cell's_moment_μB": 1, "moment_on_the_guest_μB": 0.4, "highest_filled_orbital": {"eV": 1.33, "percent_on_the_guest": 41}, "lowest_empty_orbital": {"eV": 2.29, "percent_on_the_guest": 46}}, "+1": {"nearest_atoms_Å": {"O": [2.0, 2.01, 2.4, 2.4]}, "largest_move_of_a_host_atom_Å": 0.66, "the_cell's_moment_μB": 0, "highest_filled_orbital": {"eV": 1.24, "percent_on_the_guest": 41}, "lowest_empty_orbital": {"eV": 4.34, "percent_on_the_guest": 8}}, "-1": {"nearest_atoms_Å": {"Al": [2.31, 2.37], "O": [2.37, 2.53, 2.57, 2.67, 2.7], "La": [2.66, 2.7]}, "largest_move_of_a_host_atom_Å": 2.29, "the_cell's_moment_μB": 0, "highest_filled_orbital": {"eV": 1.72, "percent_on_the_guest": 31}, "lowest_empty_orbital": {"eV": 4.76, "percent_on_the_guest": 4}}}}, "HSE06": {"moments_and_shares": "Hirshfeld's and Voronoi's, in our DFT code", "by_charge": {"+3": {"nearest_atoms_Å": {"O": [1.95, 1.95, 1.95, 1.95]}, "largest_move_of_a_host_atom_Å": 0.71, "the_cell's_moment_μB": 0, "highest_filled_orbital": {"eV": -0.19, "percent_on_the_guest": 0}, "lowest_empty_orbital": {"eV": 3.47, "percent_on_the_guest": 39}}, "+2": {"nearest_atoms_Å": {"O": [2.06, 2.06, 2.08, 2.08]}, "largest_move_of_a_host_atom_Å": 0.68, "the_cell's_moment_μB": 1, "moment_on_the_guest_μB": 0.41, "highest_filled_orbital": {"eV": 1.43, "percent_on_the_guest": 34}, "lowest_empty_orbital": {"eV": 3.58, "percent_on_the_guest": 41}}, "+1": {"nearest_atoms_Å": {"O": [1.99, 2.0, 2.4, 2.4]}, "largest_move_of_a_host_atom_Å": 0.67, "the_cell's_moment_μB": 0, "highest_filled_orbital": {"eV": 1.37, "percent_on_the_guest": 35}, "lowest_empty_orbital": {"eV": 5.39, "percent_on_the_guest": 7}}, "-1": {"nearest_atoms_Å": {"Al": [2.32, 2.39], "O": [2.35, 2.56, 2.58, 2.67, 2.69], "La": [2.67, 2.71]}, "largest_move_of_a_host_atom_Å": 2.33, "the_cell's_moment_μB": 0, "highest_filled_orbital": {"eV": 2.13, "percent_on_the_guest": 30}, "lowest_empty_orbital": {"eV": 5.86, "percent_on_the_guest": 4}}}}, "DD-RSH-CAM": {"moments_and_shares": "Hirshfeld's and Voronoi's, in our DFT code", "by_charge": {"+3": {"nearest_atoms_Å": {"O": [1.94, 1.94, 1.94, 1.94]}, "largest_move_of_a_host_atom_Å": 0.72, "the_cell's_moment_μB": 0, "highest_filled_orbital": {"eV": -0.19, "percent_on_the_guest": 0}, "lowest_empty_orbital": {"eV": 4.72, "percent_on_the_guest": 39}}, "+2": {"nearest_atoms_Å": {"O": [2.06, 2.06, 2.08, 2.08]}, "largest_move_of_a_host_atom_Å": 0.69, "the_cell's_moment_μB": 1, "moment_on_the_guest_μB": 0.42, "highest_filled_orbital": {"eV": 1.39, "percent_on_the_guest": 32}, "lowest_empty_orbital": {"eV": 4.93, "percent_on_the_guest": 42}}, "+1": {"nearest_atoms_Å": {"O": [2.0, 2.01, 2.39, 2.39]}, "largest_move_of_a_host_atom_Å": 0.67, "the_cell's_moment_μB": 0, "highest_filled_orbital": {"eV": 1.49, "percent_on_the_guest": 34}, "lowest_empty_orbital": {"eV": 6.42, "percent_on_the_guest": 6}}, "-1": {"nearest_atoms_Å": {"Al": [2.33, 2.4], "O": [2.36, 2.56, 2.59, 2.67, 2.69], "La": [2.68, 2.72]}, "largest_move_of_a_host_atom_Å": 2.34, "the_cell's_moment_μB": 0, "highest_filled_orbital": {"eV": 2.46, "percent_on_the_guest": 32}, "lowest_empty_orbital": {"eV": 6.89, "percent_on_the_guest": 2}}}}}, "structure": {"host": {"relaxed_in": "r²SCAN", "relaxed_by": "our DFT code", "cell": {"a": 5.369, "c": 13.111}, "sites": [["La", "6a", 0, 0, 0.25], ["Al", "6b", 0, 0, 0], ["O", "18e", 0.47, 0, 0.25]], "starting_structure": "a measured one from the Crystallography Open Database"}, "defect_in_r²SCAN": {"supercell_vectors_Å": [[-5.369, 3.1, 8.74], [-5.369, -3.1, -8.74], [0.0, -6.199, 8.74]], "the_16_nearest_atoms_from_the_guest_by_charge_Å": {"+3": [["O", -0.09, 1.56, 1.2], ["O", 1.43, -0.78, 1.1], ["O", -1.44, 0.78, -1.1], ["O", 0.08, -1.56, -1.2], ["La", 1.83, 1.09, -1.48], ["La", -1.84, -1.09, 1.49], ["Al", 1.4, 0.8, 2.27], ["Al", -1.41, -0.81, -2.27], ["Al", -1.4, 2.42, -0.01], ["Al", 1.39, -2.43, 0.01], ["O", 0.12, 2.97, -1.06], ["O", -0.13, -2.98, 1.07], ["O", 2.59, 1.65, 1.01], ["O", -2.59, -1.65, -1.01], ["O", -0.06, 0.12, -3.29], ["O", 0.06, -0.12, 3.3]], "+2": [["O", -1.5, 0.81, -1.14], ["O", 1.49, -0.82, 1.15], ["O", 0.08, -1.67, -1.27], ["O", -0.09, 1.67, 1.28], ["La", 1.81, 1.07, -1.46], ["La", -1.83, -1.09, 1.48], ["Al", -1.39, -0.8, -2.25], ["Al", 1.38, 0.8, 2.26], ["Al", 1.38, -2.41, 0.01], ["Al", -1.39, 2.4, 0.0], ["O", 0.13, 2.97, -1.06], ["O", -0.14, -2.97, 1.07], ["O", 2.58, 1.66, 1.01], ["O", -2.59, -1.66, -1.0], ["O", -0.07, 0.12, -3.29], ["O", 0.06, -0.13, 3.31]], "+1": [["O", -0.08, 1.59, 1.2], ["O", 0.09, -1.59, -1.23], ["O", -1.71, 0.94, -1.39], ["O", 1.72, -1.0, 1.33], ["La", 1.8, 1.02, -1.49], ["La", -1.81, -1.1, 1.43], ["Al", 1.4, 0.73, 2.22], ["Al", -1.4, 2.35, -0.07], ["Al", -1.39, -0.79, -2.26], ["Al", 1.39, -2.4, 0.01], ["O", 0.11, 2.96, -1.11], ["O", 2.61, 1.58, 0.98], ["O", -0.12, -3.03, 1.05], ["O", -2.6, -1.65, -1.02], ["O", 0.05, -0.13, 3.27], ["O", -0.05, 0.07, -3.34]], "-1": [["Al", 1.42, 1.71, -0.63], ["O", 1.16, -0.44, -2.02], ["Al", -1.68, -0.54, 1.59], ["O", 0.52, 2.28, 0.96], ["O", -1.39, -2.09, 0.55], ["La", 1.24, -2.32, 0.39], ["O", 2.61, 0.5, 0.26], ["La", -1.73, -0.54, -2.0], ["O", -0.11, 2.11, -1.69], ["O", -2.94, 0.14, 0.32], ["O", -0.36, -1.19, 2.79], ["La", 1.11, 1.0, 2.67], ["La", -1.63, 2.63, 0.39], ["O", -1.69, 1.12, 2.5], ["O", -0.25, -2.76, -1.81], ["O", 2.35, -1.2, 2.44]]}}}, "notes": {"on all the methods": ["Charges from +3 to −1 were calculated, in a supercell of 80 atoms whose images lie 10.7 Å apart. There, at one mean-value k-point, away from Γ, VASP relaxed 79 defect structures with PBEsol, and then, with r²SCAN, the best at each charge that the defect held. A relaxation stops, often at its first step in the second functional, once it is predicted to gain under 4 meV more in the first or 8 meV in the second (16 after its first step), and that gain is counted. One that runs out of steps may have up to 50 meV left. The size correction (after Kumagai and Oba) uses a static permittivity of 26 to 29 by axis. Of the structures in PBEsol, 52 began from random places, at charges of +3, +2, +1, 0 and −1. Where PBEsol left other forms near the best there, the lowest few were relaxed in r²SCAN too. Last, seven in PBEsol began from the best structure of a nearby charge. That stage, with its finds carried to nearby charges, lowered the first supercell's own state by 0.23 eV at 0 and 0.95 eV at −1. Since the first supercell's size can decide between close structures, two more of them, at charges of +1 and −1, were relaxed in r²SCAN in a larger one too. No clearly lower state came of that.", "No charge more positive than +3 was calculated, though it may reach one, so a level may be missing, and the formation energy too high.", "Only its likeliest places and some random ones were calculated, so a lower one may have been missed.", "A guest that takes a host atom's site, and leaves that atom between the others, can count as this defect too, but the search often misses such forms. The values aren't compared with those of the two as separate defects, which may cost less.", "At a charge of −1 it has in effect taken one O's site in the first supercell, so the atom without a site is the host's.", "At a charge of −1 the larger supercell changed the energy by far more than is usual, so the two cells may have relaxed to different structures, and the energies and levels there are less sure.", "Only the nearest neighbours are listed, so longer bonds may be left out.", "Every value leaves out spin–orbit coupling, which in r²SCAN hardly changes the host's gap. It is strong in the 5d shell of Au, so any level or spin that involves that shell is less sure.", "The host was relaxed with its symmetry kept. On a coarser k-mesh that both codes took, VASP's gap with the supercell's PAW files differs from our DFT code's in HSE06 by +0.005 eV (+0.1%), and in DD-RSH-CAM by +0.012 eV (+0.2%).", "DD-RSH-CAM's share of exact exchange comes from the electronic permittivity in r²SCAN, and wasn't made self-consistent. Fitted to the screening in the random-phase approximation on r²SCAN's bands, its inverse range is 1.53 Å⁻¹.", "The search can still miss a lower structure. In 91 settled defects of a random sample, twelve further random starting structures at each charge that they held lowered the least energy at some Fermi level by over 0.1 eV in 11, in r²SCAN's first supercell. The median of those falls was 0.4 eV (17% of the gap), and the largest 1.9 eV. Counting unstable charges too, 27 of 424 states fell by over 0.1 eV. This record's values include no such further random structures.", "At a charge of 0, the stage with random starts replaced the search's earlier state, for a gain of under 0.5 eV. That earlier state didn't go on to any larger supercell or hybrid, where it could be the lower. ", "To scale any error here, 0.1 eV is 1.9% of this crystal's gap in HSE06. The tests and other runs of ours that the methods' notes cite mostly used earlier builds of the programs."], "on r²SCAN": ["Aligned by the mean electrostatic potential, HSE06's valence-band top lies 0.78 eV below r²SCAN's, and its conduction-band bottom 0.14 eV above r²SCAN's, whose gap is 4.39 eV with the supercell's settings. Unless it is said below, a deep level stays put while those edges move, so its depth changes by that edge's shift.", "With r²SCAN, VASP also relaxed the states that are stable or nearly so in a larger supercell, of 200 atoms whose images lie 14.2 Å apart, and corrected them likewise. That changed their energies by −0.07 eV at +3, −0.10 eV at +2, −0.23 eV at +1, −0.42 eV at 0 and −0.58 eV at −1. The results include those changes, while the structures and the relaxation that follows a capture are the first cell's. Any other charge takes the change of the nearest one that was repeated. Counting from the valence-band top, the first cell alone gave (+3/+2) at 2.02 eV; (+2/+1) at 2.32 eV; (+1/−1) at 4.00 eV. A still larger cell might move (+2/+1), (+1/−1) and the formation energy by up to as much again, either way.", "The level (+1/−1) takes more than one electron at once (negative U), and there the charge 0 lies 0.48 eV higher.", "At a charge of +3, it has 4 O at 1.97 Å, and 2 La atoms have moved 0.7 Å away from it. At a charge of +2, with one unpaired electron and 40% of the atoms' spin on one Au, it has 4 O at 2.06 to 2.10 Å. At a charge of +1, it has 4 O at 2.00 to 2.40 Å. At a charge of −1, it has 2 Al at 2.31 to 2.37 Å, 5 O at 2.37 to 2.70 Å and 4 La at 2.66 to 3.12 Å, and one O atom has moved 2.3 Å away from it.", "At a charge of +2 the defect can capture an electron from the conduction-band bottom, which frees 3.13 eV. The atoms then move, by 3.6 amu^½ Å in mass-weighted distance, and give 1.40 eV to phonons, so the emission peaks at 1.73 eV. Of that relaxation, 0.41 eV is the correction for the cell's size, mostly for the ions' polarisation beyond it. The motion and its forces are only those within the cell. By the forces that set off that motion, the phonons' mean energy is 69 meV, and so the Huang–Rhys factor is 20. That makes the band 0.73 eV wide at half its height in the cold, and 0.78 eV at 300 K. The two states' parabolas cross 0.53 eV up, which is the classical barrier to capture without light. Any error in HSE06's gap passes into these energies. Stiff modes rule the phonons' mean energy, so the Huang–Rhys factor is a lower bound. This isn't the light of a transition within Au's own d or f shells, which wasn't calculated. In our tests of an earlier version of this method in GaN, emission peaks were 0.15 to 0.9 eV too low, or 4 to 26% of its gap.", "Where Au has a partly filled d or f shell, its levels are less sure, since r²SCAN misplaces such a shell. Much of the conduction-band bottom lies on La, whose 4f levels r²SCAN misplaces, so the defect's levels are less sure than usual.", "The size correction reaches 1.5 eV in the first supercell, so the energy at a charge of +3 is less sure. The charge +2 is stable by only 0.10 eV, which is within this method's error, so it may not be stable at all. HSE06 often makes so wide a gap too narrow, by a few tenths of an eV or, in the widest, by over 2 eV, so levels may lie further from one edge or both than is given, and one just inside the true gap may be missed. The edges' error also passes into the formation energies of charged states, and of those with a shallow or localised carrier.", "The chemical potentials rest on energies at 0 K in r²SCAN, by our DFT code, of the elements, the host and any competing phases, each relaxed within its symmetry and searched for lower magnetic states in small cells. Those phases were picked from lists of known and predicted crystals by earlier calculations and learned potentials' estimates, so one may have been missed. Unmeasured cells that seem to be only the host with a little of the guest weren't counted."], "on HSE06": ["Our DFT code then relaxed the perfect cell and five of the defect's structures in HSE06, on the same lattice. The perfect cell's atoms moved by up to 0.03 Å, which gained 0.03 eV, and the defect's structures were given the same moves beforehand. The valence-band top and the gap of 5.48 eV are HSE06's by our DFT code for the crystal's own cell, whose atoms were relaxed likewise, but on a k-mesh and with its symmetry kept. That widened the gap by 0.16 eV.", "At each structure's end our DFT code searched for a lower electronic state, with the net spin free. The atoms were held in that search, so it can miss a state that is lower only once they have moved. For the states that count it found none more than 0.03 eV lower.", "With r²SCAN, VASP also relaxed the states that are stable or nearly so in a larger supercell, of 200 atoms whose images lie 14.2 Å apart, and corrected them likewise. That changed their energies by −0.07 eV at +3, −0.10 eV at +2, −0.23 eV at +1, −0.42 eV at 0 and −0.58 eV at −1. HSE06 wasn't run in that cell, and its energies at those charges are given the same changes. A still larger cell might move a level by up to as much again, either way. Any other charge takes the change of the nearest one that was repeated.", "As the Fermi level rises through the gap, the defect's charge goes from +3 to +2, then +1, then −1. (+3/+2) lies 1.97 eV above the valence-band top and 3.51 eV below the conduction-band bottom. (+2/+1) lies 2.09 eV above the valence-band top and 3.39 eV below the conduction-band bottom. (+1/−1) lies 3.92 eV above the valence-band top and 1.56 eV below the conduction-band bottom. It takes more than one electron at once (negative U), and there the charge 0 lies 0.59 eV higher.", "Counting from the valence-band top, the study from r²SCAN's energies, in HSE06's gap of 5.32 eV on r²SCAN's structure, has (+3/+2) at 1.99 eV; (+2/+1) at 2.19 eV; (+1/−1) at 3.82 eV.", "At a charge of +3, it has 4 O at 1.95 Å, and 2 La atoms have moved 0.7 Å away from it. At a charge of +2, with one unpaired electron and 40% of the atoms' spin on one Au, it has 4 O at 2.07 Å. At a charge of +1, it has 4 O at 1.99 to 2.40 Å. At a charge of −1, it has 2 Al at 2.32 to 2.39 Å, 5 O at 2.35 to 2.69 Å and 4 La at 2.67 to 3.13 Å, and one O atom has moved 2.3 Å away from it.", "The defect's own relaxation in HSE06 gained 0.05 eV at +3, 0.02 eV at +2, 0.03 eV at +1, 0.05 eV at 0 and 0.06 eV at −1.", "At a charge of +2 the defect can capture an electron from the conduction-band bottom, which frees 3.39 eV. The atoms then move, by 3.6 amu^½ Å in mass-weighted distance, and give 1.48 eV to phonons, so the emission peaks at 1.91 eV. Of that relaxation, 0.41 eV is the correction for the cell's size, mostly for the ions' polarisation beyond it. The motion and its forces are only those within the cell. By the forces that set off that motion, the phonons' mean energy is 71 meV, and so the Huang–Rhys factor is 21. That makes the band 0.76 eV wide at half its height in the cold, and 0.81 eV at 300 K. The two states' parabolas cross 0.62 eV up, which is the classical barrier to capture without light. Any error in HSE06's gap passes into these energies. Stiff modes rule the phonons' mean energy, so the Huang–Rhys factor is a lower bound. This isn't the light of a transition within Au's own d or f shells, which wasn't calculated. This hybrid's light, as it's calculated here, wasn't checked against measurement.", "Where Au has a partly filled d or f shell, its levels are less sure, since its starting structures and spins come from semilocal functionals, and a hybrid too can misplace such a shell. Much of the conduction-band bottom lies on La, whose 4f levels r²SCAN misplaces, so the defect's levels are less sure than usual.", "The charge +2 is stable by only 0.06 eV, which is within this method's error, so it may not be stable at all. HSE06 often makes so wide a gap too narrow, by a few tenths of an eV or, in the widest, by over 2 eV, so levels may lie further from one edge or both than is given, and one just inside the true gap may be missed."], "on DD-RSH-CAM": ["Our DFT code then relaxed the perfect cell and five of the defect's structures in DD-RSH-CAM, on the same lattice. The perfect cell's atoms moved by up to 0.02 Å, which gained 0.02 eV, and the defect's structures were given the same moves beforehand. The valence-band top and the gap of 6.42 eV are DD-RSH-CAM's by our DFT code for the crystal's own cell, whose atoms were relaxed likewise, but on a k-mesh and with its symmetry kept. That widened the gap by 0.10 eV. DD-RSH-CAM's share of exact exchange falls from 100% at short range to 23% at long range, which is the inverse of the crystal's electronic permittivity, and is half way between at 0.3 Å.", "At each structure's end our DFT code searched for a lower electronic state, with the net spin free. The atoms were held in that search, so it can miss a state that is lower only once they have moved. For the states that count it found none more than 0.03 eV lower.", "With r²SCAN, VASP also relaxed the states that are stable or nearly so in a larger supercell, of 200 atoms whose images lie 14.2 Å apart, and corrected them likewise. That changed their energies by −0.07 eV at +3, −0.10 eV at +2, −0.23 eV at +1, −0.42 eV at 0 and −0.58 eV at −1. DD-RSH-CAM wasn't run in that cell, and its energies at those charges are given the same changes. A still larger cell might move a level by up to as much again, either way. Any other charge takes the change of the nearest one that was repeated.", "As the Fermi level rises through the gap, the defect's charge goes from +3 to +2, then +1, then −1. (+3/+2) lies 2.56 eV above the valence-band top and 3.86 eV below the conduction-band bottom. (+2/+1) lies 2.81 eV above the valence-band top and 3.61 eV below the conduction-band bottom. (+1/−1) lies 4.68 eV above the valence-band top and 1.74 eV below the conduction-band bottom. It takes more than one electron at once (negative U), and there the charge 0 lies 0.58 eV higher.", "Counting from the valence-band top, the study from r²SCAN's energies, in HSE06's gap of 5.3 eV, has (+3/+2) at 1.99 eV; (+2/+1) at 2.19 eV; (+1/−1) at 3.82 eV. That puts (+3/+2) 3.33 eV, (+2/+1) 3.13 eV and (+1/−1) 1.50 eV below HSE06's conduction-band bottom.", "At a charge of +3, it has 4 O at 1.94 Å, and 2 La atoms have moved 0.7 Å away from it. At a charge of +2, with one unpaired electron and 39% of the atoms' spin on one Au, it has 4 O at 2.07 Å. At a charge of +1, it has 4 O at 2.00 to 2.39 Å. At a charge of −1, it has 2 Al at 2.33 to 2.40 Å, 5 O at 2.36 to 2.69 Å and 4 La at 2.68 to 3.12 Å, and one O atom has moved 2.3 Å away from it.", "The defect's own relaxation in DD-RSH-CAM gained 0.08 eV at +3, 0.04 eV at +2, 0.03 eV at +1, 0.06 eV at 0 and 0.07 eV at −1.", "At a charge of +2 the defect can capture an electron from the conduction-band bottom, which frees 3.61 eV. The atoms then move, by 3.6 amu^½ Å in mass-weighted distance, and give 1.53 eV to phonons, so the emission peaks at 2.07 eV. Of that relaxation, 0.43 eV is the correction for the cell's size, mostly for the ions' polarisation beyond it. The motion and its forces are only those within the cell. By the forces that set off that motion, the phonons' mean energy is 75 meV, and so the Huang–Rhys factor is 21. That makes the band 0.80 eV wide at half its height in the cold, and 0.84 eV at 300 K. The two states' parabolas cross 0.70 eV up, which is the classical barrier to capture without light. Any error in DD-RSH-CAM's gap passes into these energies. Stiff modes rule the phonons' mean energy, so the Huang–Rhys factor is a lower bound. This isn't the light of a transition within Au's own d or f shells, which wasn't calculated. This hybrid's light, as it's calculated here, wasn't checked against measurement.", "Where Au has a partly filled d or f shell, its levels are less sure, since its starting structures and spins come from semilocal functionals, and a hybrid too can misplace such a shell. Much of the conduction-band bottom lies on La, whose 4f levels r²SCAN misplaces, so the defect's levels are less sure than usual.", "In our tests on oxides of Zn, Cd or main-group metals, DD-RSH-CAM's gap was usually wider than the measured one, in nine of them by 0.7 eV on average. So this gap may be too wide, and levels may lie nearer one edge or both than is given."]}, "run_times": ["HSE06 single point, with a search for lower states, in our DFT code, 2 runs (80 to 81 atoms): 240 to 275 s each on 8 vCPUs (AMD EPYC, Intel Xeon).", "HSE06 relaxation, with a search for lower states, in our DFT code, 6 runs (80 to 81 atoms): 300 to 4,706 s each on 8 vCPUs (AMD EPYC, Intel Xeon).", "HSE06 band edges of the host in our DFT code (10 atoms): 9 s on 16 vCPUs (AMD EPYC).", "HSE06 relaxation of the host's own cell in our DFT code (10 atoms): 35 s on 8 vCPUs (Intel Xeon).", "HSE06 band edges of the host in our DFT code (10 atoms): 36 s on 8 vCPUs (Intel Xeon).", "DD-RSH-CAM single point, with a search for lower states, in our DFT code, 2 runs (80 to 81 atoms): 349 to 1,185 s each on 8 vCPUs (AMD EPYC, Intel Xeon).", "DD-RSH-CAM relaxation, with a search for lower states, in our DFT code, 6 runs (80 to 81 atoms): 354 to 2,519 s each on 8 vCPUs (AMD EPYC, Intel Xeon).", "DD-RSH-CAM band edges of the host in our DFT code (10 atoms): 19 s on 16 vCPUs (AMD EPYC).", "DD-RSH-CAM relaxation of the host's own cell in our DFT code (10 atoms): 54 s on 8 vCPUs (Intel Xeon).", "DD-RSH-CAM band edges of the host in our DFT code (10 atoms): 38 s on 8 vCPUs (AMD EPYC).", "HSE06 single point of a reference in our DFT code (1 atoms): 15 s on 8 vCPUs (AMD EPYC).", "r²SCAN single point, with a search for lower states, in our DFT code, 5 runs (80 to 81 atoms): 42 to 98 s each on 8 vCPUs (AMD EPYC).", "r²SCAN single point of a reference in our DFT code (1 atoms): 7 s on 8 vCPUs (Intel Xeon).", "G₀W₀ of the host in our DFT code (10 atoms): 23 s on 16 vCPUs (Intel Xeon).", "G₀W₀ of a doped supercell in our DFT code, 3 runs (81 atoms): 91 to 255 s each on 16 vCPUs (AMD EPYC, Intel Xeon)."]}